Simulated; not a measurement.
{"formula": "Cs2RbRuO4", "space_group": "C2", "property": "orbital make-up of the electronic states", "method": {"name": "r²SCAN, with Löwdin's projections of the states", "program": "our DFT code", "known_error": "In our tests on 61 crystals, our DFT code and VASP agreed within 0.05 eV on a centre and 1 point on a share nine times in ten, but another choice of orbitals often changes a share by 10 to 60% of itself, and typically moves a centre by 0.1 eV, or by 0.3 for an early metal's d and 0.7 for a metal's p."}, "notes": ["Our DFT code projects the states on free atoms' orbitals, made orthogonal by Löwdin's method, and our own script averages over energy, so counts and shares are approximate.", "A shell's centre is the mean energy of the middle 80% of its filled states, over all its element's atoms, and its marks are the means around their 10% and 90% points. Its count includes its share of the bonds, so a formally empty shell has one too.", "What a shell has below the lowest energy that is counted, as in the 2s bands of N, O and F, is left out, so its count can be short.", "Energies are from the valence-band top, and states are counted down to −12 eV, or −17 for Cs 5p and Rb 4p. A shell may have gaps between its marks, so its centre is a mean and needn't be a level. Weight in a distant band can pull a mark far out, and the centre too.", "The shares of the highest filled and the lowest empty state are means over any states that are degenerate with them. Those within 0.3 eV can differ, since a flatter band nearby can outweigh that state.", "The rest of the states lies in shells that aren't named, such as most elements' outer s, or in no orbital, as between the atoms. Most metals' empty p shells aren't projected on, so their neighbours' counts and shares take in part of that weight.", "The empty d shell of Cs isn't projected on, so the other atoms' shares take in part of that weight.", "These states are calculated without spin–orbit coupling, which would split Cs 5p and Rb 4p.", "The remaining notes are on the crystal's structure and ground state.", "r²SCAN can choose the wrong magnetic order, or give one to a crystal that really has none."], "caution": "The crystal's structure or ground state is in some doubt; see the notes after the results.", "values": {"filled_shells": {"Cs 5p": {"electrons_per_atom": 5.9, "centre_eV": -9.52, "lower_mark_eV": -10.1, "upper_mark_eV": -8.8}, "Rb 4p": {"electrons_per_atom": 5.9, "centre_eV": -11.74, "lower_mark_eV": -11.9, "upper_mark_eV": -11.5}, "Ru 4d": {"electrons_per_atom": 5.7, "centre_eV": -4.79, "lower_mark_eV": -6.3, "upper_mark_eV": -0.2}, "O 2p": {"electrons_per_atom": 5.0, "centre_eV": -3.93, "lower_mark_eV": -6.0, "upper_mark_eV": -1.9}}, "shares_within_0.3_eV_of_the_valence_band_top_percent": {"O 2p": 47, "Ru 4d": 44, "the rest": 8}, "shares_within_0.3_eV_of_the_conduction_band_bottom_percent": {"Ru 4d": 50, "O 2p": 41, "the rest": 9}, "shares_of_the_highest_filled_state_percent": {"Ru 4d": 46, "O 2p": 45, "the rest": 9}, "shares_of_the_lowest_empty_state_percent": {"Ru 4d": 49, "O 2p": 35, "the rest": 16}}, "structure": {"cell": {"a": 9.046, "b": 7.644, "c": 6.973, "beta": 130.34}, "sites": [["Cs", "2a", 0, 0, 0], ["Cs", "2b", 0, 0.7244, 0.5], ["Rb", "2a", 0, 0.5018, 0], ["Ru", "2b", 0, 0.2119, 0.5], ["O", "4c", 0.1454, 0.3101, 0.8132], ["O", "4c", 0.185, 0.096, 0.5179]], "relaxed_in": "r²SCAN", "starting_structure": "a calculated one from the Alexandria database"}, "ground_state": {"method": "r²SCAN", "program": "our DFT code", "energy_above_hull_meV_per_atom": 39, "magnetic_order": "antiferromagnetic"}, "notes_on_the_results": {"notes": ["The highest energy at which Cs 5p holds most of the states is −8.86 eV, and the next band begins 2.40 eV above that. The highest energy at which Rb 4p holds most of the states is −11.56 eV, and the next band begins 1.40 eV above that.", "The remaining notes are on the crystal's structure and ground state.", "The crystal's relaxation began in space group I-4 with 8 atoms in the primitive cell, and didn't keep that symmetry.", "Without a U, the gap in r²SCAN of a compound with moments on an open d shell can be several times too narrow.", "The ground state leaves out spin–orbit coupling, which is strong on Ru, and can change or remove the moments, and with them the order and any gap."]}, "run_times": {"this_property": ["Our DFT code, r²SCAN single point with density of states (16 atoms, 100 k-points, 486-point k-mesh for the density of states, spin-polarised): 2.2 min on 16 vCPUs (Intel Xeon)."]}}